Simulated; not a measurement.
{"material": "amorphous Mg₁O₀.₆₁N₀.₂₆ on Si", "family": "amorphous insulators on silicon, germanium and other cubic channels", "design": {"channel": "Si", "host": "Mg", "guest": null, "share": 0.5, "nitrogen": 0.3}, "what": "one periodic stack of amorphous Mg₁O₀.₆₁N₀.₂₆ and Si(001), with two interfaces", "formula": "Mg83N26O60Si88", "method": "A stack is periodic, with two abrupt interfaces on Si(001), and has no native oxide, interlayer, hydrogen or fixed charge. The insulator has just enough extra anions to take the electrons of the faces' cut bonds. The insulator was melted and quenched between the faces by the learned potential PET-MAD, with every mass set to 25 u, under restraints that keep the channel whole, its back bonds free of anions, the anions apart and the film unpolarised. Then r²SCAN relaxed it for up to about eight steps at one k-point, with the channel's inner planes held, and lined up the two sides by the potentials at their atoms. The insulator's edges are medians over 6 cells of the glass alone, which PET-MAD quenched and r²SCAN relaxed. They are from PBE0 with 1/ε∞ of exact exchange, in one snapshot of PET-MAD's zero-point and 300 K vibrations. The channel's edges are HSE06's at r²SCAN's lattice, with the valence edge raised as spin–orbit coupling raises r²SCAN's. The code is our DFT code, but for the channel's lattice and spin–orbit shift and the glass's ε∞, which are VASP's.", "check_against_measurements": {"summary": "This method failed its check, against internal photoemission from one group on 12 channels and photoemission from seven groups on silicon. Between channels, a change in the insulator's conduction edge over the channel's valence edge was 0.68 eV off (root mean square), where 0.5 was allowed and predicting no change gives 0.70. A change of insulator was 0.69 eV off for electrons, against 0.64, and 0.87 for holes, against 0.92. Without silica, both were about twice as far off as predicting no change. Against internal photoemission, the conduction edges of insulators other than silica lay 0.5 eV too low on silicon, on average, and 0.5 eV too high on germanium. Barriers for holes were 0.7 eV too high on average, and Al₂O₃'s and HfO₂'s on silicon 0.9 to 2.3 eV too high. Nine of the alloy channels weren't compared, SiGe among them. The channel's gap, which the barrier for electrons subtracts, is unchecked, as are the density, the permittivity and the bonds.", "properties": {}}, "caveats": ["The potential feels no long-range field, and it sets where the ions near the interface end up, and so the interface's dipole. Melting eight pairs again in r²SCAN moved their mean barriers by up to 0.7 eV, and the standard errors leave that out.", "A stack has a gap if r²SCAN gives it over 0.3 eV at its one k-point. The others are averaged in, and the mean is unsound if they are the majority.", "By our own rule, a cell is partly crystallised if its cations' strongest Bragg peak is over half a perfect crystal's. Glassy ones have 0.15 to 0.4 of it, and some lie between.", "The hybrid's gaps of these glasses can miss those of real films by about 2 eV either way. Silica's is 9.9 eV against a measured 8.9 (Afanas'ev and Stesmans, 2000)."], "against_photoemission": "This very pair wasn't compared. In the check's MgO on Si, the insulator's conduction edge over the channel's valence edge is 0.80 eV below one group's measured value, and the barrier for holes is 0.31 eV above what follows from that group's gap of the insulator. Nitrogen moves the valence edge, and this design may miss by another amount.", "this_stack": {"electron_barrier_ev": null, "hole_barrier_ev": null, "r2scan_gap_at_one_k_point_ev": 0.042}, "mean_of_all_stacks": {"electron_barrier_ev": null, "hole_barrier_ev": null, "percent_with_a_gap": 40.0}, "partly_crystallised": false, "strongest_bragg_peak_of_the_cations": 0.183, "mean_atom_of_the_channel_faces": {"bonds_to_insulator_anions": 1.875, "bonds_to_insulator_cations": 0.312, "bonds_along_the_face": 0.125, "share_with_under_four_bonds": 0.0}, "largest_force_left_ev_angstrom": 0.08, "quench_ps": 13.8, "structure_from_learned_potential": {"lattice_angstrom": [[10.88, 0.0, 0.0], [0.0, 10.88, 0.0], [0.0, 0.0, 33.015]], "sites_fractional": [["Si", 0.9938, 0.9778, 0.4102], ["Si", 0.2896, 0.2912, 0.4184], ["Si", 0.9776, 0.4817, 0.4111], ["Si", 0.2771, 0.769, 0.4171], ["Si", 0.4783, 0.9781, 0.4074], ["Si", 0.7702, 0.2635, 0.4134], ["Si", 0.4543, 0.4584, 0.413], ["Si", 0.7707, 0.7703, 0.4114], ["Si", 0.1322, 0.375, 0.3744], ["Si", 0.3676, 0.1312, 0.3732], ["Si", 0.1345, 0.8677, 0.3708], ["Si", 0.3693, 0.619, 0.3721], ["Si", 0.619, 0.3702, 0.3742], ["Si", 0.8796, 0.1232, 0.3716], ["Si", 0.6265, 0.8736, 0.3679], ["Si", 0.8748, 0.6255, 0.3699], ["Si", 0.0045, 0.2513, 0.3312], ["Si", 0.2485, 0.003, 0.3302], ["Si", 0.0032, 0.7488, 0.3295], ["Si", 0.247, 0.4993, 0.3298], ["Si", 0.4988, 0.2473, 0.3307], ["Si", 0.7523, 0.0021, 0.3292], ["Si", 0.4985, 0.7434, 0.3302], ["Si", 0.7443, 0.4983, 0.3309], ["Si", 0.125, 0.125, 0.2883], ["Si", 0.375, 0.375, 0.2883], ["Si", 0.125, 0.625, 0.2883], ["Si", 0.375, 0.875, 0.2883], ["Si", 0.625, 0.125, 0.2883], ["Si", 0.875, 0.375, 0.2883], ["Si", 0.625, 0.625, 0.2883], ["Si", 0.875, 0.875, 0.2883], ["Si", 0.0, 0.0, 0.2472], ["Si", 0.25, 0.25, 0.2472], ["Si", 0.0, 0.5, 0.2472], ["Si", 0.25, 0.75, 0.2472], ["Si", 0.5, 0.0, 0.2472], ["Si", 0.75, 0.25, 0.2472], ["Si", 0.5, 0.5, 0.2472], ["Si", 0.75, 0.75, 0.2472], ["Si", 0.125, 0.375, 0.206], ["Si", 0.375, 0.125, 0.206], ["Si", 0.125, 0.875, 0.206], ["Si", 0.375, 0.625, 0.206], ["Si", 0.625, 0.375, 0.206], ["Si", 0.875, 0.125, 0.206], ["Si", 0.625, 0.875, 0.206], ["Si", 0.875, 0.625, 0.206], ["Si", 0.0, 0.25, 0.1648], ["Si", 0.25, 0.0, 0.1648], ["Si", 0.0, 0.75, 0.1648], ["Si", 0.25, 0.5, 0.1648], ["Si", 0.5, 0.25, 0.1648], ["Si", 0.75, 0.0, 0.1648], ["Si", 0.5, 0.75, 0.1648], ["Si", 0.75, 0.5, 0.1648], ["Si", 0.125, 0.125, 0.1236], ["Si", 0.375, 0.375, 0.1236], ["Si", 0.125, 0.625, 0.1236], ["Si", 0.375, 0.875, 0.1236], ["Si", 0.625, 0.125, 0.1236], ["Si", 0.875, 0.375, 0.1236], ["Si", 0.625, 0.625, 0.1236], ["Si", 0.875, 0.875, 0.1236], ["Si", 0.9996, 0.003, 0.0831], ["Si", 0.2466, 0.2496, 0.0813], ["Si", 0.0001, 0.5037, 0.079], ["Si", 0.2403, 0.7588, 0.0825], ["Si", 0.4992, 0.0056, 0.0818], ["Si", 0.7483, 0.2494, 0.083], ["Si", 0.5007, 0.502, 0.0833], ["Si", 0.7499, 0.7506, 0.0788], ["Si", 0.1285, 0.375, 0.0372], ["Si", 0.3757, 0.1313, 0.0396], ["Si", 0.119, 0.887, 0.0389], ["Si", 0.3737, 0.6344, 0.0457], ["Si", 0.6283, 0.3778, 0.0421], ["Si", 0.8713, 0.1228, 0.0422], ["Si", 0.6242, 0.8871, 0.0389], ["Si", 0.8816, 0.6312, 0.0338], ["Si", 0.9791, 0.259, 0.0006], ["Si", 0.2787, 0.9831, 0.9974], ["Si", 0.9752, 0.7944, 0.9918], ["Si", 0.2761, 0.4973, 0.0024], ["Si", 0.4778, 0.2854, 0.0008], ["Si", 0.7619, 0.9962, 0.9949], ["Si", 0.4783, 0.7716, 0.003], ["Si", 0.769, 0.4756, 0.9982], ["Mg", 0.3161, 0.8138, 0.7167], ["O", 0.988, 0.1871, 0.9555], ["Mg", 0.1531, 0.6117, 0.7403], ["Mg", 0.6444, 0.1097, 0.4872], ["N", 0.7324, 0.7278, 0.4584], ["Mg", 0.4101, 0.9181, 0.6281], ["O", 0.7171, 0.0793, 0.9556], ["O", 0.5461, 0.4553, 0.5753], ["O", 0.8653, 0.3576, 0.9855], ["N", 0.4728, 0.4629, 0.889], ["Mg", 0.5691, 0.787, 0.693], ["O", 0.0053, 0.5055, 0.6967], ["Mg", 0.5595, 0.2988, 0.9004], ["Mg", 0.3997, 0.6162, 0.6469], ["Mg", 0.9027, 0.6015, 0.7367], ["O", 0.7544, 0.5104, 0.8397], ["Mg", 0.3454, 0.3284, 0.6923], ["Mg", 0.1299, 0.1303, 0.4929], ["O", 0.0568, 0.0128, 0.4531], ["O", 0.7615, 0.7684, 0.5802], ["O", 0.9921, 0.2184, 0.6211], ["O", 0.5752, 0.615, 0.6634], ["Mg", 0.1921, 0.5084, 0.672], ["Mg", 0.7001, 0.4923, 0.6878], ["O", 0.2573, 0.9856, 0.8308], ["O", 0.9878, 0.222, 0.516], ["N", 0.76, 0.2976, 0.6755], ["O", 0.216, 0.5198, 0.8559], ["Mg", 0.8697, 0.6553, 0.8337], ["Mg", 0.9317, 0.38, 0.654], ["Mg", 0.0445, 0.4376, 0.8404], ["Mg", 0.4002, 0.1092, 0.5379], ["Mg", 0.3881, 0.5797, 0.7615], ["O", 0.7412, 0.2963, 0.8951], ["O", 0.0019, 0.2616, 0.8479], ["N", 0.2608, 0.4512, 0.7341], ["Mg", 0.5292, 0.0465, 0.7384], ["Mg", 0.0847, 0.0924, 0.6531], ["N", 0.3674, 0.8621, 0.9797], ["O", 0.7913, 0.0595, 0.6], ["O", 0.6112, 0.8756, 0.903], ["N", 0.4056, 0.8536, 0.4254], ["Mg", 0.6245, 0.8434, 0.5517], ["Mg", 0.9828, 0.6134, 0.6437], ["Mg", 0.4028, 0.0891, 0.8302], ["O", 0.7045, 0.5033, 0.9545], ["O", 0.2314, 0.5604, 0.9601], ["Mg", 0.7071, 0.6791, 0.6285], ["O", 0.9797, 0.2347, 0.7479], ["Mg", 0.6205, 0.1083, 0.5828], ["O", 0.086, 0.466, 0.6233], ["N", 0.2222, 0.9793, 0.6332], ["N", 0.9926, 0.5553, 0.7924], ["O", 0.4902, 0.5136, 0.4576], ["N", 0.3616, 0.7335, 0.5994], ["Mg", 0.1342, 0.8718, 0.4892], ["Mg", 0.4326, 0.5985, 0.5607], ["O", 0.9979, 0.5247, 0.4577], ["O", 0.5173, 0.6878, 0.8349], ["Mg", 0.3251, 0.3672, 0.8591], ["Mg", 0.4524, 0.8379, 0.9229], ["O", 0.8747, 0.886, 0.4224], ["Mg", 0.1224, 0.5936, 0.4952], ["Mg", 0.0412, 0.0732, 0.7366], ["Mg", 0.8058, 0.2074, 0.7392], ["O", 0.5527, 0.231, 0.6216], ["Mg", 0.1021, 0.3418, 0.7266], ["Mg", 0.3714, 0.6225, 0.8672], ["O", 0.7294, 0.8263, 0.6664], ["O", 0.5123, 0.9832, 0.796], ["O", 0.9449, 0.7826, 0.7283], ["O", 0.4962, 0.971, 0.5745], ["Mg", 0.2663, 0.3495, 0.5199], ["O", 0.4745, 0.4468, 0.794], ["Mg", 0.6774, 0.3663, 0.6157], ["Mg", 0.6656, 0.7713, 0.8577], ["N", 0.002, 0.7876, 0.6239], ["Mg", 0.8474, 0.4919, 0.5661], ["Mg", 0.1759, 0.8838, 0.8718], ["O", 0.7228, 0.037, 0.7411], ["O", 0.7421, 0.2816, 0.7904], ["N", 0.503, 0.7287, 0.5163], ["Mg", 0.1298, 0.1324, 0.8247], ["Mg", 0.1957, 0.7903, 0.6241], ["Mg", 0.367, 0.6325, 0.4844], ["Mg", 0.0685, 0.2131, 0.9012], ["O", 0.1811, 0.9546, 0.7259], ["O", 0.7734, 0.0514, 0.8512], ["O", 0.0638, 0.0352, 0.8872], ["Mg", 0.9351, 0.9609, 0.8512], ["N", 0.4501, 0.9393, 0.691], ["Mg", 0.6046, 0.3659, 0.7611], ["O", 0.9713, 0.8049, 0.5073], ["Mg", 0.8366, 0.8893, 0.621], ["Mg", 0.4216, 0.3356, 0.5983], ["N", 0.8493, 0.8798, 0.9756], ["N", 0.1898, 0.224, 0.682], ["Mg", 0.9786, 0.6994, 0.9029], ["Mg", 0.8162, 0.9099, 0.7099], ["O", 0.4994, 0.2376, 0.9552], ["Mg", 0.235, 0.7392, 0.9515], ["Mg", 0.7984, 0.4911, 0.8982], ["Mg", 0.6991, 0.9781, 0.7991], ["O", 0.9884, 0.5083, 0.8967], ["Mg", 0.5742, 0.5092, 0.8391], ["O", 0.6903, 0.9508, 0.5084], ["O", 0.4021, 0.4182, 0.9888], ["Mg", 0.658, 0.6747, 0.7729], ["Mg", 0.3556, 0.3244, 0.771], ["Mg", 0.7176, 0.7763, 0.9405], ["N", 0.2758, 0.5295, 0.5274], ["N", 0.7648, 0.7986, 0.8051], ["N", 0.0238, 0.7848, 0.8478], ["Mg", 0.8805, 0.6278, 0.4923], ["Mg", 0.2938, 0.0564, 0.6876], ["O", 0.7541, 0.4855, 0.5066], ["Mg", 0.8341, 0.8835, 0.4838], ["Mg", 0.815, 0.2278, 0.8427], ["Mg", 0.9029, 0.1931, 0.5683], ["N", 0.2456, 0.9875, 0.5237], ["Mg", 0.6465, 0.0479, 0.8959], ["N", 0.0622, 0.7922, 0.9489], ["O", 0.2472, 0.2589, 0.4654], ["O", 0.5541, 0.0302, 0.4458], ["O", 0.5601, 0.1953, 0.5303], ["N", 0.2634, 0.7298, 0.7795], ["Mg", 0.1724, 0.3003, 0.6209], ["N", 0.2804, 0.238, 0.5694], ["Mg", 0.2084, 0.0596, 0.5791], ["Mg", 0.0667, 0.8422, 0.6865], ["O", 0.2244, 0.3, 0.907], ["Mg", 0.1612, 0.4732, 0.9135], ["N", 0.7303, 0.5245, 0.7454], ["Mg", 0.185, 0.9035, 0.7842], ["Mg", 0.8045, 0.2298, 0.9442], ["O", 0.8796, 0.3681, 0.4215], ["Mg", 0.9418, 0.8271, 0.7857], ["Mg", 0.5213, 0.5249, 0.945], ["N", 0.4839, 0.2422, 0.7281], ["O", 0.9429, 0.0213, 0.6841], ["Mg", 0.6241, 0.6027, 0.4866], ["O", 0.3409, 0.4367, 0.6425], ["O", 0.7462, 0.2321, 0.4609], ["O", 0.8113, 0.5225, 0.63], ["N", 0.2137, 0.6934, 0.6822], ["Mg", 0.563, 0.8522, 0.4717], ["Mg", 0.1465, 0.5381, 0.5727], ["O", 0.78, 0.3232, 0.5692], ["O", 0.5398, 0.7039, 0.9617], ["Mg", 0.8296, 0.4402, 0.7896], ["N", 0.9905, 0.577, 0.5425], ["O", 0.2896, 0.2364, 0.818], ["Mg", 0.0505, 0.9907, 0.9446], ["Mg", 0.8426, 0.1444, 0.6498], ["Mg", 0.8826, 0.3448, 0.4882], ["Mg", 0.6364, 0.3606, 0.5333], ["Mg", 0.9503, 0.7495, 0.5644], ["Mg", 0.137, 0.6569, 0.8211], ["O", 0.7951, 0.6889, 0.8955], ["O", 0.5036, 0.7232, 0.746], ["O", 0.2291, 0.0539, 0.9561], ["O", 0.481, 0.1385, 0.8829], ["Mg", 0.3679, 0.8455, 0.5469], ["O", 0.0211, 0.997, 0.7931], ["Mg", 0.3451, 0.1736, 0.9262], ["N", 0.214, 0.7191, 0.4601], ["Mg", 0.4395, 0.8114, 0.7966], ["Mg", 0.5888, 0.2183, 0.6785], ["O", 0.3076, 0.7688, 0.8971]]}, "structure_after_r2scan": {"lattice_angstrom": [[10.88, 0.0, 0.0], [0.0, 10.88, 0.0], [0.0, 0.0, 33.015]], "sites_fractional": [["Si", 0.9924, 0.9782, 0.4108], ["Si", 0.2901, 0.2944, 0.4183], ["Si", 0.9768, 0.4831, 0.4109], ["Si", 0.2744, 0.7698, 0.4175], ["Si", 0.479, 0.9797, 0.4076], ["Si", 0.7709, 0.2652, 0.4135], ["Si", 0.4525, 0.458, 0.4134], ["Si", 0.7714, 0.7712, 0.4124], ["Si", 0.1324, 0.3773, 0.3743], ["Si", 0.3686, 0.1341, 0.3733], ["Si", 0.1318, 0.8685, 0.3704], ["Si", 0.3722, 0.6199, 0.3715], ["Si", 0.6184, 0.3721, 0.3741], ["Si", 0.8797, 0.124, 0.3716], ["Si", 0.6285, 0.8731, 0.3682], ["Si", 0.8737, 0.6273, 0.37], ["Si", 0.0049, 0.252, 0.3313], ["Si", 0.2497, 0.0032, 0.3307], ["Si", 0.0024, 0.7488, 0.3292], ["Si", 0.2482, 0.5007, 0.3296], ["Si", 0.4995, 0.2483, 0.3303], ["Si", 0.7526, 0.0021, 0.3293], ["Si", 0.4998, 0.7451, 0.3302], ["Si", 0.7447, 0.4987, 0.3311], ["Si", 0.125, 0.125, 0.2883], ["Si", 0.375, 0.375, 0.2883], ["Si", 0.125, 0.625, 0.2883], ["Si", 0.375, 0.875, 0.2883], ["Si", 0.625, 0.125, 0.2883], ["Si", 0.875, 0.375, 0.2883], ["Si", 0.625, 0.625, 0.2883], ["Si", 0.875, 0.875, 0.2883], ["Si", 0.0, 0.0, 0.2472], ["Si", 0.25, 0.25, 0.2472], ["Si", 0.0, 0.5, 0.2472], ["Si", 0.25, 0.75, 0.2472], ["Si", 0.5, 0.0, 0.2472], ["Si", 0.75, 0.25, 0.2472], ["Si", 0.5, 0.5, 0.2472], ["Si", 0.75, 0.75, 0.2472], ["Si", 0.125, 0.375, 0.206], ["Si", 0.375, 0.125, 0.206], ["Si", 0.125, 0.875, 0.206], ["Si", 0.375, 0.625, 0.206], ["Si", 0.625, 0.375, 0.206], ["Si", 0.875, 0.125, 0.206], ["Si", 0.625, 0.875, 0.206], ["Si", 0.875, 0.625, 0.206], ["Si", 0.0, 0.25, 0.1648], ["Si", 0.25, 0.0, 0.1648], ["Si", 0.0, 0.75, 0.1648], ["Si", 0.25, 0.5, 0.1648], ["Si", 0.5, 0.25, 0.1648], ["Si", 0.75, 0.0, 0.1648], ["Si", 0.5, 0.75, 0.1648], ["Si", 0.75, 0.5, 0.1648], ["Si", 0.125, 0.125, 0.1236], ["Si", 0.375, 0.375, 0.1236], ["Si", 0.125, 0.625, 0.1236], ["Si", 0.375, 0.875, 0.1236], ["Si", 0.625, 0.125, 0.1236], ["Si", 0.875, 0.375, 0.1236], ["Si", 0.625, 0.625, 0.1236], ["Si", 0.875, 0.875, 0.1236], ["Si", 0.0012, 0.0009, 0.0834], ["Si", 0.2475, 0.248, 0.0817], ["Si", 0.0004, 0.5014, 0.0795], ["Si", 0.2423, 0.7564, 0.0826], ["Si", 0.5003, 0.0031, 0.0822], ["Si", 0.7499, 0.2477, 0.0834], ["Si", 0.5018, 0.4999, 0.0835], ["Si", 0.7508, 0.7488, 0.0792], ["Si", 0.1283, 0.3727, 0.0377], ["Si", 0.3747, 0.1266, 0.0403], ["Si", 0.1194, 0.8827, 0.0392], ["Si", 0.3743, 0.6306, 0.0458], ["Si", 0.6276, 0.3734, 0.0425], ["Si", 0.8713, 0.1192, 0.0429], ["Si", 0.624, 0.8832, 0.0394], ["Si", 0.8809, 0.6273, 0.0344], ["Si", 0.9787, 0.2557, 0.0014], ["Si", 0.2778, 0.9785, 0.998], ["Si", 0.975, 0.7878, 0.993], ["Si", 0.2763, 0.4928, 0.0029], ["Si", 0.4778, 0.2791, 0.0015], ["Si", 0.7623, 0.9916, 0.9957], ["Si", 0.4781, 0.7673, 0.0031], ["Si", 0.7678, 0.4709, 0.999], ["Mg", 0.3175, 0.8082, 0.718], ["O", 0.9883, 0.183, 0.9567], ["Mg", 0.1545, 0.6052, 0.7412], ["Mg", 0.6442, 0.109, 0.4875], ["N", 0.7318, 0.7287, 0.4594], ["Mg", 0.4125, 0.9149, 0.6285], ["O", 0.7175, 0.0731, 0.9562], ["O", 0.5465, 0.4551, 0.576], ["O", 0.8652, 0.3542, 0.9864], ["N", 0.4719, 0.4558, 0.8898], ["Mg", 0.5682, 0.7819, 0.6934], ["O", 0.0059, 0.498, 0.6968], ["Mg", 0.5594, 0.2922, 0.901], ["Mg", 0.3975, 0.6134, 0.6479], ["Mg", 0.9041, 0.5932, 0.737], ["O", 0.7533, 0.5055, 0.8408], ["Mg", 0.3471, 0.3237, 0.6924], ["Mg", 0.1302, 0.1313, 0.4928], ["O", 0.0574, 0.0129, 0.4533], ["O", 0.7613, 0.7635, 0.5805], ["O", 0.9916, 0.2136, 0.6219], ["O", 0.5731, 0.6102, 0.6645], ["Mg", 0.1909, 0.5045, 0.6721], ["Mg", 0.6996, 0.4884, 0.6881], ["O", 0.2525, 0.9826, 0.8316], ["O", 0.9863, 0.2194, 0.5163], ["N", 0.7612, 0.2914, 0.6764], ["O", 0.2157, 0.5124, 0.8571], ["Mg", 0.8707, 0.6491, 0.8345], ["Mg", 0.9308, 0.3747, 0.6538], ["Mg", 0.0449, 0.4299, 0.8408], ["Mg", 0.4006, 0.1079, 0.5383], ["Mg", 0.3899, 0.5736, 0.7612], ["O", 0.7413, 0.2883, 0.896], ["O", 0.0024, 0.2538, 0.8484], ["N", 0.2606, 0.4448, 0.734], ["Mg", 0.5298, 0.0414, 0.7389], ["Mg", 0.0834, 0.0877, 0.6536], ["N", 0.3673, 0.8582, 0.9807], ["O", 0.7907, 0.0554, 0.6006], ["O", 0.6125, 0.8704, 0.9042], ["N", 0.4008, 0.8566, 0.4234], ["Mg", 0.6246, 0.8427, 0.5525], ["Mg", 0.9803, 0.6076, 0.6436], ["Mg", 0.401, 0.0821, 0.8308], ["O", 0.7032, 0.4968, 0.9552], ["O", 0.2327, 0.5541, 0.9601], ["Mg", 0.7019, 0.6742, 0.6284], ["O", 0.9835, 0.2249, 0.7489], ["Mg", 0.621, 0.1071, 0.5828], ["O", 0.0842, 0.4608, 0.6235], ["N", 0.2224, 0.9784, 0.6329], ["N", 0.9929, 0.5478, 0.7931], ["O", 0.4872, 0.5139, 0.458], ["N", 0.3681, 0.7364, 0.6009], ["Mg", 0.1346, 0.8729, 0.4898], ["Mg", 0.4316, 0.5988, 0.5618], ["O", 0.9976, 0.5301, 0.4569], ["O", 0.5161, 0.6835, 0.8372], ["Mg", 0.3247, 0.3603, 0.8599], ["Mg", 0.4516, 0.8354, 0.9228], ["O", 0.8744, 0.8864, 0.4233], ["Mg", 0.1204, 0.5941, 0.4955], ["Mg", 0.0389, 0.0621, 0.7371], ["Mg", 0.8079, 0.202, 0.7397], ["O", 0.5529, 0.2287, 0.622], ["Mg", 0.1013, 0.3362, 0.7268], ["Mg", 0.3701, 0.6163, 0.8683], ["O", 0.7287, 0.8201, 0.6666], ["O", 0.5112, 0.9768, 0.7967], ["O", 0.9437, 0.775, 0.7287], ["O", 0.4964, 0.971, 0.5749], ["Mg", 0.2729, 0.3491, 0.52], ["O", 0.4761, 0.4422, 0.794], ["Mg", 0.6778, 0.3628, 0.6161], ["Mg", 0.6664, 0.765, 0.8588], ["N", 0.0033, 0.7829, 0.6244], ["Mg", 0.8408, 0.4912, 0.5658], ["Mg", 0.1732, 0.8787, 0.8724], ["O", 0.7235, 0.0309, 0.7415], ["O", 0.7432, 0.2761, 0.7908], ["N", 0.5016, 0.7294, 0.5166], ["Mg", 0.1275, 0.1302, 0.8225], ["Mg", 0.1978, 0.7858, 0.6244], ["Mg", 0.3651, 0.6322, 0.4853], ["Mg", 0.0682, 0.2029, 0.9014], ["O", 0.1809, 0.9472, 0.7266], ["O", 0.7731, 0.0447, 0.8517], ["O", 0.058, 0.0252, 0.8892], ["Mg", 0.9337, 0.9527, 0.8515], ["N", 0.4495, 0.934, 0.6918], ["Mg", 0.606, 0.361, 0.761], ["O", 0.9729, 0.8056, 0.5082], ["Mg", 0.8364, 0.8847, 0.6213], ["Mg", 0.4228, 0.3345, 0.5989], ["N", 0.8495, 0.8741, 0.9777], ["N", 0.1934, 0.2171, 0.6818], ["Mg", 0.9793, 0.6921, 0.9037], ["Mg", 0.8158, 0.9032, 0.7101], ["O", 0.4991, 0.2307, 0.9559], ["Mg", 0.2349, 0.7338, 0.952], ["Mg", 0.7987, 0.4853, 0.8988], ["Mg", 0.6986, 0.9713, 0.7994], ["O", 0.988, 0.5004, 0.8975], ["Mg", 0.5731, 0.5041, 0.8398], ["O", 0.6912, 0.9509, 0.5095], ["O", 0.4006, 0.4108, 0.9899], ["Mg", 0.6603, 0.6699, 0.7729], ["Mg", 0.3578, 0.3189, 0.7712], ["Mg", 0.7176, 0.7706, 0.9417], ["N", 0.2737, 0.5296, 0.5284], ["N", 0.765, 0.7925, 0.8062], ["N", 0.0241, 0.777, 0.8486], ["Mg", 0.8779, 0.626, 0.4921], ["Mg", 0.2944, 0.05, 0.689], ["O", 0.7507, 0.4839, 0.5065], ["Mg", 0.835, 0.8837, 0.4851], ["Mg", 0.8152, 0.2206, 0.843], ["Mg", 0.9031, 0.1897, 0.5688], ["N", 0.2475, 0.9876, 0.5238], ["Mg", 0.647, 0.0422, 0.8961], ["N", 0.0614, 0.7845, 0.9503], ["O", 0.2483, 0.2614, 0.4653], ["O", 0.5515, 0.0281, 0.447], ["O", 0.5593, 0.195, 0.5303], ["N", 0.2638, 0.7231, 0.7803], ["Mg", 0.1746, 0.2972, 0.6211], ["N", 0.2821, 0.2372, 0.5699], ["Mg", 0.2073, 0.0606, 0.5786], ["Mg", 0.0667, 0.8327, 0.6873], ["O", 0.2234, 0.2914, 0.9078], ["Mg", 0.1597, 0.4642, 0.9143], ["N", 0.7307, 0.5189, 0.7459], ["Mg", 0.1843, 0.8961, 0.7852], ["Mg", 0.8037, 0.2244, 0.9452], ["O", 0.8802, 0.369, 0.4221], ["Mg", 0.9406, 0.8191, 0.786], ["Mg", 0.5205, 0.5195, 0.9453], ["N", 0.4853, 0.2371, 0.7284], ["O", 0.9427, 0.0146, 0.6845], ["Mg", 0.6217, 0.6024, 0.487], ["O", 0.3398, 0.4329, 0.6429], ["O", 0.7456, 0.231, 0.4607], ["O", 0.8089, 0.5187, 0.6303], ["N", 0.2166, 0.6888, 0.6826], ["Mg", 0.5653, 0.8519, 0.4725], ["Mg", 0.139, 0.5272, 0.5719], ["O", 0.7789, 0.3198, 0.5691], ["O", 0.5387, 0.6992, 0.9619], ["Mg", 0.8281, 0.4361, 0.7907], ["N", 0.9858, 0.5729, 0.5421], ["O", 0.2906, 0.2318, 0.8182], ["Mg", 0.0483, 0.9835, 0.9462], ["Mg", 0.8424, 0.1387, 0.6503], ["Mg", 0.8805, 0.3429, 0.4891], ["Mg", 0.6341, 0.3598, 0.5336], ["Mg", 0.9505, 0.7451, 0.5645], ["Mg", 0.137, 0.6492, 0.8218], ["O", 0.7959, 0.6831, 0.8971], ["O", 0.5051, 0.718, 0.747], ["O", 0.2281, 0.047, 0.9565], ["O", 0.4799, 0.1311, 0.8837], ["Mg", 0.3688, 0.8459, 0.5475], ["O", 0.019, 0.9886, 0.7936], ["Mg", 0.3446, 0.1663, 0.9268], ["N", 0.2134, 0.7195, 0.4606], ["Mg", 0.4402, 0.8037, 0.7976], ["Mg", 0.5899, 0.2125, 0.6787], ["O", 0.3065, 0.7647, 0.8978]]}, "definitions": "The barrier for holes is the channel's valence edge less the insulator's, and that for electrons is the insulator's conduction edge less the channel's. By our own rule, the glass's valence edge passes over one filled level for every 20 anions, which in oxides usually puts it 0.2 to 0.7 eV under the highest, and with nitrogen can put it further. Its conduction edge passes over up to as many empty levels that are spread over fewer than ten atoms.", "notes_on_the_results": {"why_null": "Most of this design's stacks have no gap, so charge can cross their interfaces and pin the line-up. The mean barriers are left null, as are those of each stack with no gap."}, "run_times": ["r²SCAN and HSE06 on the channel's crystal in our DFT code (8 atoms): 26 s on 16 vCPUs (Intel Xeon).", "melt, quench and vibrations of the glass with PET-MAD, 6 runs (140 atoms): 3,152 to 3,461 s each on 4 vCPUs (AMD EPYC).", "r²SCAN relaxation of the glass in our DFT code, 6 runs (140 atoms): 93 to 361 s each on 16 vCPUs (AMD EPYC).", "levels of the glass in our DFT code, once with HSE06 and twice with dielectric-dependent PBE0, 6 runs (140 atoms): 344 to 725 s each on 16 vCPUs (AMD EPYC, Intel Xeon).", "melt and quench of the insulator on the channel with PET-MAD, 10 runs (257 atoms): 597 to 1,260 s each on 16 vCPUs (AMD EPYC, Intel Xeon).", "r²SCAN relaxation of the stack in our DFT code, 10 runs (257 atoms): 114 to 288 s each on 16 vCPUs (AMD EPYC, Intel Xeon)."]}